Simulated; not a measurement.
{"formula": "CsLiSnCl6", "space_group": "P312", "property": "relaxed structure and formation energy", "method": {"name": "r²SCAN+rVV10", "program": "dft"}, "notes": ["A learned potential took the relaxation's first steps, and DFT finished it. No distortion of lower symmetry was looked for, except any that an order of spins or orbitals brings, so the crystal may be unstable against one.", "The values with spin–orbit coupling rest on a further run, with no atom moved. All the others leave it out.", "The hull is built from a list of measured and predicted phases of these elements, in the same method. Most of those were relaxed by a learned potential and then loosely by DFT, which in a few left the potential's cell as it was.", "The formation energy is relative to bcc Cs, bcc Li, grey Sn and Cl₂ molecules.", "Our list of phases has no other structure of this formula, so none was compared.", "The gap of a halide in r²SCAN+rVV10 is typically 25 to 35% too narrow, by our tests."], "structure": {"cell": {"a": 6.455, "c": 7.794}, "sites": [["Cs", "1a", 0, 0, 0], ["Li", "1d", "1/3", "2/3", 0.5], ["Sn", "1f", "2/3", "1/3", 0.5], ["Cl", "6l", 0.3699, 0.0113, 0.681]], "relaxed_in": "r²SCAN+rVV10", "before_relaxation": {"source": "a calculated one from the Alexandria database", "space_group": "P312", "cell": {"a": 6.671, "c": 7.803}, "sites": [["Cs", "1a", 0, 0, 0], ["Li", "1d", "1/3", "2/3", 0.5], ["Sn", "1f", "2/3", "1/3", 0.5], ["Cl", "6l", 0.3806, 0.0147, 0.6834]]}}, "values": {"formation_energy_eV_per_atom": -1.707, "energy_above_hull_meV_per_atom": 58, "cohesive_energy_eV_per_atom": 3.23, "band_gap_eV": 3.6, "gap_is_direct": false, "least_direct_gap_eV": 3.65, "density_g_per_cm3": 2.78, "volume_Å3_per_atom": 31.25, "magnetic_order": "none", "formation_energy_with_spin_orbit_eV_per_atom": -1.705, "band_gap_with_spin_orbit_eV": 3.59, "least_direct_gap_with_spin_orbit_eV": 3.62, "dimensions_of_bonding": 3, "is_polar": false, "nearest_neighbours_Å": {"Sn–Cl": 2.45, "Li–Cl": 2.54, "Cs–Cl": 3.42}, "neighbours": {"Cs": "6 Cl at 3.42 Å", "Li": "6 Cl at 2.54 Å [LiCl₆ octahedron, angles 82 to 95°]", "Sn": "6 Cl at 2.45 Å [SnCl₆ octahedron, angles 85 to 95°]", "Cl": "1 Sn at 2.45 Å, 1 Li at 2.54 Å and 1 Cs at 3.42 Å"}, "shortest_distances_of_other_pairs_Å": {"Li–Sn": 3.73}, "lowest_mixture_of_other_formulas": [{"formula": "Cs2SnCl6", "space_group": "Fm-3m", "share_of_atoms": 0.5, "formation_energy_eV_per_atom": -1.883, "structure_is_from": "the Materials Project"}, {"formula": "Li2SnCl6", "space_group": "P-31m", "share_of_atoms": 0.5, "formation_energy_eV_per_atom": -1.649, "structure_is_from": "our own calculations"}], "energy_above_that_mixture_meV_per_atom": 58}, "notes_on_the_results": {"notes": ["Through its 6 Cl, Li shares edges with 3 Sn. Through its 6 Cl, Sn shares edges with 3 Li. That count leaves out Cs.", "No moments survive from a start with parallel spins.", "The band gap is indirect, from a point near k = (0.33, 0.33, 0.4) to Γ. The least direct gap lies at Γ. Here k is in the reciprocal axes of the conventional cell."], "on_the_method": {"known_error": "On compounds with a large volume per atom in our tests, it missed measured formation enthalpies by 0.06 eV per atom and volumes by 1.7% on average. Its competing phases and elements may have used any of our builds. Put on one zero, their energies agreed within 0.13 meV per atom in nine of ten, but about one magnetic run in fifty ended in another state."}}, "run_times": {"relaxation_and_ground_state": ["The learned potential PET-MAD, first guess at the structure, which DFT may not use (9 atoms): 16 s on 4 vCPUs (Intel Xeon).", "r²SCAN+rVV10 single point, 3 runs (9 atoms): from 4 s (3×3×3 k-mesh) to 15 s (180 k-points) on 4 vCPUs, summing to 29 s.", "r²SCAN+rVV10 relaxation (9 atoms, 48 k-points, 5 steps): 8 s on 4 vCPUs (AMD EPYC).", "r²SCAN+rVV10 single point with band energies, 2 runs (9 atoms, 48 k-points): 6 s (bands at 10 k-points) and 8 s (bands at 34 k-points) on 4 vCPUs (AMD EPYC).", "r²SCAN+rVV10+SOC single point with band energies (9 atoms, 3×3×3 k-mesh, bands at 10 k-points): 6 s on 16 vCPUs (AMD EPYC).", "Together these used 6.1 vCPU-minutes."]}}